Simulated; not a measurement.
{"formula": "Cu2BeGeS4", "space_group": "I-42m", "property": "band gap under pressure", "method": {"name": "r²SCAN, from cells of slightly less and more volume with the shape and atoms relaxed, at 0 K", "program": "dft", "known_error": "In our tests of r²SCAN on nine mostly stiff crystals without moments, the gap's dE/d ln V was on average 1.0 eV from the measured one and its dE/dP 7 meV per GPa, though a soft crystal's error per GPa can be many times that."}, "notes": ["The remaining notes are on the crystal's structure and ground state.", "r²SCAN puts Cu's and Ag's filled d levels too high, so such a compound's gap is typically 0.6 to 1.1 eV too narrow, and can close."], "values": {"gap_slope_with_pressure_meV_per_GPa": 27.3, "gap_slope_with_log_volume_eV": -2.42, "least_direct_gap_slope_with_log_volume_eV": -3.2, "hydrostatic_bulk_modulus_GPa": 88.7}, "structure": {"cell": {"a": 5.072, "c": 10.663}, "sites": [["Cu", "4d", 0, 0.5, 0.25], ["Be", "2a", 0, 0, 0], ["Ge", "2b", 0, 0, 0.5], ["S", "8i", 0.2398, 0.2398, 0.1198]], "relaxed_in": "r²SCAN", "starting_structure": "a calculated one, made by putting other elements into a structure from the Materials Project or the Crystallography Open Database and relaxing it with the learned potential PET-OMat"}, "ground_state": {"method": "r²SCAN", "program": "dft", "energy_above_hull_meV_per_atom": 26, "band_gap_eV": 0.69, "magnetic_order": "none"}, "notes_on_the_results": {"notes": ["With 2% less and more volume (steps of 0.02 in ln V), and the shape and atoms relaxed, the pressure changes by +1.86 and −1.69 GPa, which is a bulk modulus of 88.7 GPa. Each 1% of volume changes a by 0.35% and c by 0.31%.", "The r²SCAN gap changes by +49 meV when squeezed and by −48 meV when stretched, so dE/d ln V is −2.42 eV and dE/dP is 27.3 meV per GPa.", "The least direct gap changes by +64 meV when squeezed and by −64 meV when stretched, so its dE/d ln V is −3.20 eV and its dE/dP is 36.1 meV per GPa."]}, "run_times": {"this_property": ["r²SCAN relaxation in a fixed cell, 5 runs (8 atoms, 288 k-points): from 14 s (1 step) to 22 s (3 steps) on 4 vCPUs (AMD EPYC), summing to 88 s.", "r²SCAN single point with band energies, 3 runs (8 atoms, 144 k-points): from 9 s (bands at 21 k-points) to 12 s (bands at 40 k-points) on 4 vCPUs (AMD EPYC), summing to 31 s.", "Together these used 7.9 vCPU-minutes."]}}